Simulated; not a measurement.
{"formula": "Mn2Pd3", "space_group": "I4/mmm", "property": "magnetic ground state among collinear orders", "method": {"name": "r²SCAN", "program": "our DFT code", "known_error": "On metals of V to Ni other than oxides and halides in our tests, it told rightly whether a magnet has a net moment or is an antiferromagnet in 82 of 96, made strong magnets' net moments 14% too large on average, and gave moments to 13 of 22 that have no magnetic order. Its competing phases and elements may have used one too. Put on one zero, their energies agreed within 0.13 meV per atom in nine of ten, but about one magnetic run in fifty ended in another state."}, "notes": ["The moments are spins alone, and a site's is that within a sphere whose radius is about 0.4 of its atom's shortest bond.", "r²SCAN can give a metal moments that are too large, or that the real one lacks, and can choose the wrong order.", "r²SCAN's large moments on Mn made several metals' volumes over 5% too large in our tests."], "caution": "Some of these results are doubtful; see the notes after them.", "values": {"magnetic_order": "antiferromagnetic", "kind_of_order_is_decided_in_this_method": true, "net_moment_μB_per_formula_unit": 0.0, "site_moments_μB": {"Mn": [4.08, -4.08]}, "list_of_orders": [{"order": "the ground state's order (spins opposed in all of the Mn–Mn pairs at 2.85 Å, none at 3.65 Å and half at 5.81 Å)", "energy_meV_per_magnetic_atom": -191}, {"order": "spins opposed in all of the Mn–Mn pairs at 2.85 Å, all at 3.65 Å and half at 5.81 Å", "energy_meV_per_magnetic_atom": -123}, {"order": "spins opposed in half of the Mn–Mn pairs at 2.85 Å, all at 3.65 Å and half at 5.81 Å", "energy_meV_per_magnetic_atom": -23}, {"order": "parallel spins", "energy_meV_per_magnetic_atom": 0}]}, "structure": {"cell": {"a": 2.85, "c": 18.179}, "sites": [["Mn", "4e", 0, 0, 0.3997], ["Pd", "2a", 0, 0, 0], ["Pd", "4e", 0, 0, 0.1953]], "relaxed_in": "r²SCAN", "starting_structure": "a calculated one from the Alexandria database"}, "ground_state": {"method": "r²SCAN", "program": "our DFT code", "energy_above_hull_meV_per_atom": 18}, "repeats": [{"of": "relaxation and ground state", "report": ["VASP relaxed Mn₂Pd₃ again in r²SCAN, from our DFT code's structure but with its own starting spins, with VASP's own PAW files and energies of the elements. Our DFT code's values are in brackets.", "It has space group I4/mmm, with a = 2.855 Å (2.850 Å), c = 18.156 Å (18.179 Å).", "Formation energy: −0.481 eV per atom (−0.479).", "Volume: 14.80 Å³ per atom (14.76).", "Gap: 0.00 eV (0.00).", "Net moment: 0.00 μB per formula unit (0.00).", "Largest site moment: 4.09 μB (4.08).", "Magnetism: antiferromagnetic, with no net moment. Spins are opposed in all of the Mn–Mn pairs at 2.86 Å and in none at 3.64 Å. The spins form alternating (110) layers, 2.0 Å apart. The moments within atomic spheres, whose radii are about 0.4 of each atom's shortest bond and so grow with it, are Mn ±4.09 μB.", "This is the lowest state found from 16 collinear starts. On one structure close to the final one, rougher runs with fewer k-points give the states these energies in meV per Mn, by the share of Mn–Mn pairs that are opposed: this order (all at 2.86 Å, none at 3.64 Å and half at 5.80 Å), −190; all at 2.86 Å, all at 3.64 Å and half at 5.80 Å, −122; half at 2.86 Å, all at 3.64 Å and half at 5.80 Å, −27; none at 2.86 Å, none at 3.64 Å and all at 5.80 Å, −3.6; parallel, 0. With each relaxed and with the full k-points, this state lies 147 meV per Mn below parallel spins. The list leaves out further states, from +1.5 up."], "run_times": {"this_calculation": ["VASP, r²SCAN single point, 12 runs (spin-polarised): from 84 s (5 atoms, 81 k-points, light settings) to 21 min (10 atoms, 288 k-points, light settings) on 4 vCPUs, summing to 1.7 h.", "VASP, r²SCAN single point, 11 runs (spin-polarised): from 3.9 min (10 atoms, 256 k-points, light settings) to 23 min (20 atoms, 128 k-points, light settings) on 16 vCPUs, summing to 2.0 h.", "The learned potential PET-OMat, finite-difference Hessian to precondition DFT's relaxation, 8 runs: from 7 s to 10 s (both of those: 10 atoms) on 4 vCPUs, summing to 71 s.", "VASP, r²SCAN relaxation, 7 runs (spin-polarised): from 2.0 min (5 atoms, 256 k-points, 2 steps) to 40 min (10 atoms, 128 k-points, 6 steps) on 16 vCPUs, summing to 2.1 h.", "VASP, r²SCAN relaxation (10 atoms, 360 k-points, spin-polarised, 3 steps): 18 min on 32 vCPUs (AMD EPYC).", "VASP, r²SCAN single point with band energies (10 atoms, 360 k-points, bands at 150 k-points, spin-polarised): 20 min on 16 vCPUs (AMD EPYC).", "Together these used 89 vCPU-hours."]}}], "notes_on_the_results": {"notes": ["By their coarse meshes of k-points, the list's energies can be several meV off.", "Spins are opposed in all of the Mn–Mn pairs at 2.85 Å and in none at 3.65 Å. The spins form alternating (110) layers, 2.0 Å apart.", "This is the lowest state found from 21 collinear starts. The list's distances and energies, per Mn, are from rougher runs with fewer k-points, on one structure close to the final one. With the two compared states relaxed and with the full k-points, this state lies 151 meV per Mn below parallel spins. The list leaves out further states, from +1.6 up."]}}